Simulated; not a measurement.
{"formula": "Zn2SnGeP4", "space_group": "I-4", "property": "electronic permittivity and Born charges", "method": {"name": "HSE06 perturbation theory, with the ions held, on the structure from r²SCAN", "program": "dft", "known_error": "In our tests of HSE06 on 19 crystals without moments, the electronic permittivity was typically 2% from the measured one, and at worst 35% too low."}, "notes": ["The indices and the reflectance, at normal incidence, hold well below the gap and above the vibrations, and the polarisability is by Clausius and Mossotti's relation. A single permittivity is a mean over directions, and the single index and the reflectance follow from the mean electronic permittivity. The principal indices are listed lowest first, and the birefringence is their spread.", "Tensors have x along a and y in the plane of a and b, and a Born tensor is that of the atom at its site's listed position, with a row for each direction of the field. An element's sites are numbered in the structure's order.", "The structure's stability wasn't tested in HSE06.", "The values leave out spin–orbit coupling.", "The remaining notes are on the crystal's structure and ground state.", "The gap in r²SCAN is typically 20 to 30% too narrow, by our tests."], "caution": "Some of these results are doubtful; see the notes after them.", "values": {"electronic_permittivity": 9.72, "refractive_index": 3.12, "principal_refractive_indices": [3.11, 3.11, 3.134], "birefringence": 0.024, "reflectance_below_the_gap": 0.265, "electronic_polarisability_Å3_per_formula_unit": 30.2, "electronic_permittivity_tensor": [[9.67, 0, 0], [0, 9.67, 0], [0, 0, 9.82]], "born_charges_e": [{"site": "Zn1", "mean": 1.68, "tensor": [[1.67, -0.12, 0], [0.12, 1.67, 0], [0, 0, 1.72]]}, {"site": "Zn2", "mean": 1.74, "tensor": [[1.87, 0.21, 0], [-0.21, 1.87, 0], [0, 0, 1.49]]}, {"site": "Sn", "mean": 2.52, "tensor": [[2.44, 0.23, 0], [-0.23, 2.44, 0], [0, 0, 2.69]]}, {"site": "Ge", "mean": 2.19, "tensor": [[2.14, -0.4, 0], [0.4, 2.14, 0], [0, 0, 2.28]]}, {"site": "P", "mean": -2.03, "tensor": [[-2.12, 0.1, -0.04], [0.06, -1.94, 0.08], [0.09, 0.07, -2.04]]}]}, "structure": {"cell": {"a": 5.548, "c": 11.037}, "sites": [["Zn", "2a", 0, 0, 0], ["Zn", "2c", 0, 0.5, 0.25], ["Sn", "2b", 0, 0, 0.5], ["Ge", "2d", 0, 0.5, 0.75], ["P", "8g", 0.2349, 0.2417, 0.8694]], "relaxed_in": "r²SCAN", "starting_structure": "a calculated one from the Open Quantum Materials Database"}, "ground_state": {"method": "r²SCAN", "program": "dft", "energy_above_hull_meV_per_atom": 7, "magnetic_order": "none"}, "notes_on_the_results": {"notes": ["The field's k-mesh was a little too coarse. So the response is corrected by two thirds of the change that r²SCAN shows from that mesh to a converged one, since HSE06's electronic permittivity changed by about that share in our tests. Uncorrected, its mean is 9.51.", "Where the gap without exact exchange is narrow or closed, as it is here, HSE06's electronic permittivity can be far off."]}, "run_times": {"this_property": ["HSE06 single point (8 atoms, 32 k-points): 19 s on 16 vCPUs (AMD EPYC).", "HSE06 DFPT permittivity and Born charges with their ground state, 2 runs (8 atoms): 5.9 min (32 k-points) and 14 min (5×5×5 k-mesh) on 16 vCPUs (Intel Xeon).", "r²SCAN DFPT permittivity and Born charges with their ground state, 2 runs (8 atoms, 5×5×5 k-mesh): 31 s and 56 s (6×6×6 k-mesh for the field's response in a reduced basis) on 16 vCPUs (AMD EPYC).", "Together these used 5.7 vCPU-hours."]}}